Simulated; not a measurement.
{"formula": "MnFeSi", "space_group": "Pnma", "property": "plasma frequency and Fermi velocity", "method": {"name": "r²SCAN", "program": "The DFT code and BoltzTraP2 26.3.1", "known_error": "In our tests on 28 metals, its plasma frequencies missed the measured ones by 13% in the median and were mostly too high, most of all in the magnets Fe and FeSn, at 1.7 and 2.6 times the measured."}, "notes": ["BoltzTraP2 interpolated the bands from 605 irreducible k-points. The sums over the Fermi surface are at 300 K, without spin–orbit coupling. The plasma frequency is Drude's, unscreened. All electrons are taken to have one mean free path λ, which isn't calculated. Correlations that make electrons heavier are left out.", "These are the figures of the magnetic order that is given, and can change much with that order.", "The remaining notes are on the crystal's structure and ground state.", "r²SCAN can give a metal moments that are too large, or that the real one lacks, and can choose the wrong order.", "r²SCAN's large moments on Mn made several metals' volumes over 5% too large in our tests."], "caution": "The crystal's structure or ground state is in some doubt; see the notes after the results.", "values": {"plasma_frequency_eV": 3.17, "rms_fermi_velocity_1e5_m_per_s": 4.15, "resistivity_times_mean_free_path_1e-16_ohm_m2": 23.5, "lowest_plasma_frequency_eV": 2.85, "highest_plasma_frequency_eV": 3.54, "resistivity_times_mean_free_path_along_best_axis_1e-16_ohm_m2": 20.8, "resistivity_times_mean_free_path_along_worst_axis_1e-16_ohm_m2": 25.8, "spin_polarisation_of_current_percent": 42}, "structure": {"cell": {"a": 6.325, "b": 3.16, "c": 7.346}, "sites": [["Mn", "4c", 0.0483, 0.25, 0.164], ["Fe", "4c", 0.1291, 0.25, 0.5678], ["Si", "4c", 0.2522, 0.25, 0.8652]], "relaxed_in": "r²SCAN", "starting_structure": "a calculated one from the Open Quantum Materials Database"}, "ground_state": {"method": "r²SCAN", "program": "dft", "energy_above_hull_meV_per_atom": 0, "magnetic_order": "ferromagnetic"}, "notes_on_the_results": {"notes": ["The plasma frequency is 3.54 eV along b, 3.08 along a and 2.85 along c, with a root mean square of 3.17.", "The resistivity times λ is 20.8 × 10⁻¹⁶ Ω m² along b, 24.5 along a and 25.8 along c, with a harmonic mean of 23.5.", "The mean plasma frequency is 2.67 eV for the majority spin and 1.71 eV for the minority spin, which add in squares. In these sums the two spins have 0.08 and 0.19 states per eV and atom, with root-mean-square velocities of 6.45 and 2.66 × 10⁵ m/s. With one relaxation time, the current's spin polarisation is 42%, in favour of the majority spin.", "The remaining notes are on the crystal's structure and ground state.", "The crystal's relaxation moved far from the starting structure."]}, "run_times": {"this_property": ["r²SCAN single point with band energies, 6 runs (12 atoms, 600 k-points, spin-polarised): from 22 s (bands at 302 k-points) to 46 s (bands at 320 k-points) on 16 vCPUs (AMD EPYC), summing to 3.2 min.", "BoltzTraP2, band interpolation and Boltzmann transport, 3 runs (12 atoms, 12 bands): from 7 s (105 irreducible k-points) to 9 s (605 irreducible k-points) on 4 vCPUs (AMD EPYC), summing to 24 s.", "Together these used 52 vCPU-minutes."]}}